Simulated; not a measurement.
{"film": "amorphous In–Ga–Zn oxide (In:Ga:Zn = 1:3:6)", "defect": "one added H", "method": "Plane-wave PAW DFT in VASP 6.6.1, with the potentials In_d, Ga_d_GW, Zn, O and H, at 450 eV, in a periodic amorphous cell of about 72 metal atoms, made self-consistent at the one k-point (¼, ¼, ¼). Each run begins with a rough one in PBEsol, which in a charged cell gives a BRMIX warning, as it starts from neutral atoms. Every run is a single point at a structure that r²SCAN relaxed in our DFT code, in a cell that a learned potential had quenched. A defect's structure is a minimum from a search about one site. It needn't be the lowest there, nor its charge the stable one. The cell has one defect for about 100 O, and a uniform background cancels any charge. Its O are matched to the perfect film's by the least movement, which also names any vacant site, and a distance from the defect is from the nearest of that site and its H. r²SCAN and LAK are meta-GGAs, and HSE06 is a screened hybrid. A quadrupole coupling, as NMR sees it, is C_Q = eQV_zz/h, where V_zz is the largest principal value in size of the electric field gradient at the nucleus, with the atoms at rest and no spin. η is that tensor's asymmetry, from 0 to 1, and near 1 the sign of C_Q means little. Q is 2.85783 for ²H, −25.58 for ¹⁷O, 772 for ¹¹⁵In, 107 for ⁷¹Ga and 122 for ⁶⁷Zn, in mb (Pyykkö, Mol. Phys. 116, 1328, 2018), the last good to 8%. The cores are frozen, so their polarisation is left out. The atoms described are any H, any hydroxyl's O, the nearest metal to any H on metal and, where electrons are trapped, the nearby metal or pair of metals whose spheres gain most s electrons in r²SCAN. Beside an H, those must also match the metals that hold the electrons in our DFT code. If that leaves no O or no metal, the most changed one is added, which is that within 4 Å whose 1s level the defect moves most, up or down. In, Ga and Zn count as bonded to O within 2.65, 2.35 and 2.5 Å, and to H within 2.45, 2.2 and 2.25, and H to O within 1.3.", "film's_making": "The film is modelled by 8 cubic, periodic and stoichiometric cells of 154 atoms, with no surface and no hydrogen of their own. A learned potential cooled each from a melt, at 10 K/ps from 1,900 to 700 K, at no pressure. r²SCAN relaxed the cells to zero pressure, though a cube keeps a shear stress of about 1 GPa, and aged them: it put a vacancy (neutral, and +2) or a proton at each O, or a hydride beside each metal atom, relaxed, undid that and relaxed again, and kept any form that was over 0.04 eV lower with no O–O or metal–metal bond. A wider search can still find lower ones. A sputtered or ALD film isn't made so, and its structure may differ.", "known_errors": "Against PySCF's r²SCAN with all electrons in 11 small molecules, the gradients at In, Ga and Zn were on average 10 to 12% too small with the usual potentials, and 2 to 4% with semicore ones, which free the next s and p shells. With either they were about 4% too small at O, and 3% too large at H. In four cells of amorphous InGaZnO₄, semicore potentials raised In's by 10%, Ga's by 9% and Zn's by 4%. No value here is corrected for that. In five defects' cells with the usual potentials, a cutoff of 600 eV or four k-points moved an element's in r²SCAN by under 1% on average. No larger cell was tried, and no second code has repeated a film.", "lab_check": "Against seven measured couplings of Zn, Ga and O in crystalline oxides and hydroxides, r²SCAN's median miss was 20%, which misses our bar of 15%, LAK's 20% and HSE06's 18%. r²SCAN's were 20 to 26% too small at three Ga, 43% at the one Zn, and up to 17% too large at three O. With semicore potentials, which we tried afterwards, its median miss was 18%. We found none at In or H, or in a film.", "series": "Quadrupole couplings: added H atoms in amorphous In–Ga–Zn oxide (In:Ga:Zn = 1:3:6)", "cell": {"name": "cell 6, site 124", "atoms_with_no_defect": "In7 Ga21 Zn42 O84", "side_Å": 12.43, "film's_density_g/cm³": 5.44}, "charge": "−1", "hydrogen_is": "a hydroxyl", "atoms_within_4_Å_of_the_defect_or_described_below,_by_their_numbers_in_this_cell,_xyz_in_Å": "H 154: 0.00 0.00 0.00; O 74: -0.85 -0.41 0.27; O 124: 1.67 1.01 0.24; Zn 51: 0.26 -1.88 1.12; Zn 31: 0.35 1.88 1.42; Ga 11: -1.64 -1.22 -1.24; O 148: 0.92 -2.17 -0.69; O 133: -0.50 2.53 -0.37; Zn 61: 1.14 2.01 -1.35; Zn 39: -2.24 1.72 -0.07; Zn 59: 1.21 -1.26 -2.40; O 149: 1.68 -1.10 2.23; O 113: -0.80 -1.04 -2.87; O 117: 1.24 0.71 -2.83; O 118: -2.99 0.10 -1.16; Zn 49: 0.74 0.18 3.27; Zn 47: -1.54 0.83 2.99; Ga 7: 3.36 0.50 0.74; Zn 40: 2.65 -2.39 0.02; O 100: -2.27 2.26 1.90; Zn 58: -0.49 0.75 -3.69", "about_this_form": ["A wider search in r²SCAN has since found a lower form at this site and charge.", "Its H is bonded as at charge +1, and metals nearby trap the two further electrons. Except in Ga-rich films with no In, such forms nearly always lie over their site's form at +1 in HSE06, even with the Fermi level at the conduction edge.", "The film doesn't go back once this defect is undone, so its changes include a lasting rearrangement."], "nuclei": [{"nucleus": "²H of atom 154", "is": "a hydroxyl's H", "neighbours_(and_how_many_O_each_metal_has)": "nearest O at 0.985 and 1.96 Å; its O has Ga at 1.88 Å (4 O), Zn at 2.03 Å (4 O)", "C_Q_MHz": {"r²SCAN": 0.234, "LAK": 0.233, "HSE06": 0.236}, "η": {"r²SCAN": 0.01, "LAK": 0.01, "HSE06": 0.02}}, {"nucleus": "¹⁷O of atom 74", "is": "a hydroxyl's O", "neighbours_(and_how_many_O_each_metal_has)": "Ga at 1.88 Å (4 O), Zn at 2.03 Å (4 O); H at 0.985 Å", "from_the_defect_Å": 0.99, "in_the_perfect_film": "Zn at 1.93 Å (4 O), Zn at 1.94 Å (4 O), Zn at 1.95 Å (4 O), Zn at 1.95 Å (4 O)", "moved_from_there_Å": 2.02, "in_the_perfect_film_in_r²SCAN": {"C_Q_MHz": -1.26, "η": 0.29}, "C_Q_MHz": {"r²SCAN": -5.51, "LAK": -5.85, "HSE06": -5.53}, "η": {"r²SCAN": 0.51, "LAK": 0.48, "HSE06": 0.52}}, {"nucleus": "⁶⁷Zn of atom 49", "is": "a metal with a share of the trapped electrons", "neighbours": "O at 1.89, 2.04 and 2.14 Å; nearest metal Zn at 2.39 Å", "from_the_defect_Å": 3.36, "in_the_perfect_film": "O at 1.93, 1.94, 1.94 and 2.02 Å; nearest metal Zn at 2.67 Å", "moved_from_there_Å": 0.29, "s_electrons_gained_in_r²SCAN": 0.1, "in_the_perfect_film_in_r²SCAN": {"C_Q_MHz": 15.4, "η": 0.93}, "C_Q_MHz": {"r²SCAN": -22.8, "LAK": -23.8, "HSE06": -24.2}, "η": {"r²SCAN": 0.93, "LAK": 0.93, "HSE06": 0.93}}, {"nucleus": "⁶⁷Zn of atom 47", "is": "a metal with a share of the trapped electrons", "neighbours": "O at 1.94, 1.98 and 1.99 Å; nearest metal Zn at 2.39 Å", "from_the_defect_Å": 3.46, "in_the_perfect_film": "O at 1.94, 1.95, 1.95 and 1.95 Å; nearest metal Ga at 2.96 Å", "moved_from_there_Å": 0.52, "s_electrons_gained_in_r²SCAN": 0.06, "in_the_perfect_film_in_r²SCAN": {"C_Q_MHz": 14.7, "η": 0.43}, "C_Q_MHz": {"r²SCAN": -8.3, "LAK": 8.9, "HSE06": 9.2}, "η": {"r²SCAN": 0.99, "LAK": 0.79, "HSE06": 0.8}}], "other_atoms_within_4_Å": {"columns": "the atom (and its neighbours), its distance from the defect in Å, C_Q in MHz in the perfect film in r²SCAN, the same here in r²SCAN, LAK and HSE06, and η here in r²SCAN", "rows": ["O 124 (GaZn2) 1.96 -4.59 -3.60 -3.40 -3.77 0.69", "Zn 51 (4 O) 2.20 21.3 -17.9 -18.0 -18.4 0.96", "Zn 31 (3 O, was 4 O) 2.38 -11.8 19.9 20.6 20.6 0.73", "Ga 11 (4 O) 2.39 18.6 18.2 18.3 18.9 0.62", "O 148 (Zn3, was GaZn3) 2.45 5.78 4.65 4.44 4.76 0.52", "O 133 (Zn4) 2.61 -3.07 -2.73 -2.63 -2.79 0.28", "Zn 61 (4 O) 2.67 20.0 -15.9 -16.2 -16.7 0.31", "Zn 39 (4 O) 2.83 26.4 33.9 34.6 34.2 0.45", "Zn 59 (4 O) 2.97 -25.2 28.3 28.9 28.9 0.17", "O 149 (GaZn2, was GaZn3) 3.00 2.87 4.50 4.29 4.60 0.62", "O 113 (GaZn3) 3.16 2.94 3.24 3.10 3.34 0.78", "O 117 (Zn4) 3.17 -1.71 -1.95 -1.97 -1.92 0.75", "O 118 (Ga2Zn2, was GaZn2) 3.21 4.21 1.41 1.30 1.53 0.62", "Ga 7 (4 O) 3.47 18.3 15.9 16.1 16.5 0.34", "Zn 40 (4 O, was 5 O) 3.57 18.0 38.0 38.6 38.7 0.36", "O 100 (In2Zn2) 3.72 -2.51 1.22 1.11 1.36 0.55", "Zn 58 (4 O) 3.80 23.3 27.2 27.6 27.3 0.49"]}, "run_times": ["r²SCAN ground state, with core levels and field gradients, in VASP, 2 runs (154 to 155 atoms): 300 to 434 s each on 16 vCPUs (AMD EPYC, Intel Xeon).", "LAK ground state, with core levels and field gradients, in VASP (155 atoms): 851 s on 16 vCPUs (Intel Xeon).", "HSE06 ground state, with core levels and field gradients, in VASP (155 atoms): 2,633 s on 16 vCPUs (AMD EPYC)."]}